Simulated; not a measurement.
{"formula": "Pd3Cu", "space_group": "Imm2", "property": "relaxed structure and formation energy", "method": {"name": "r²SCAN", "program": "dft", "known_error": "On alloys and other crystals with few anions or none in our tests, it missed measured formation enthalpies by 0.05 eV per atom and volumes by 1.5% on average. Its competing phases and elements may have used any of our builds. Put on one zero, their energies agreed within 0.13 meV per atom in nine of ten, but about one magnetic run in fifty ended in another state."}, "notes": ["A learned potential took the relaxation's first steps, and DFT finished it. No distortion of lower symmetry was looked for, except any that an order of spins or orbitals brings, so the crystal may be unstable against one.", "The hull is built from a list of measured and predicted phases of these elements, in the same method. Most of those were relaxed by a learned potential and then loosely by DFT, which in a few left the potential's cell as it was.", "In our tests the cohesive energies of 22 transition metals missed by 0.4 eV per atom on average, and a compound carries its elements' errors in proportion.", "The states at the Fermi level are averaged over about 0.1 eV.", "A label such as Pd1 counts that element's sites, in the structure's order.", "The formation energy is relative to fcc Pd (ferromagnetic in r²SCAN, unlike the real metal; the moments lower that metal by about 10 meV per Pd atom) and fcc Cu."], "caution": "Some of these results are doubtful; see the notes after them.", "values": {"formation_energy_eV_per_atom": -0.028, "energy_above_hull_meV_per_atom": 33, "cohesive_energy_eV_per_atom": 4.08, "band_gap_eV": 0.0, "states_at_fermi_level_per_eV_per_atom": 1.05, "unenhanced_sommerfeld_coefficient_mJ_per_K2_per_mol_of_atoms": 2.48, "density_g_per_cm3": 11.18, "volume_Å3_per_atom": 14.22, "magnetic_order": "ferromagnetic", "kind_of_order_is_decided_in_this_method": false, "net_moment_μB_per_formula_unit": 0.69, "dimensions_of_bonding": 3, "is_polar": true, "nearest_neighbours_Å": {"Pd–Cu": 2.68}, "neighbours": {"Pd1": "4 Cu (2 at 2.68 and 2 at 2.74 Å) and 8 Pd (2 at 2.70, 2 at 2.73 and 4 at 2.75 Å) [anticuboctahedron]", "Pd2": "3 Cu (2 at 2.69 and 1 at 2.75 Å) and 9 Pd at 2.70 to 2.75 Å [anticuboctahedron]", "Cu": "10 Pd at 2.68 to 2.75 Å and 2 Cu at 2.73 Å [anticuboctahedron]"}, "lowest_mixture_of_other_formulas": [{"formula": "PdCu", "space_group": "Pm-3m", "share_of_atoms": 0.5, "formation_energy_eV_per_atom": -0.124, "structure_is_from": "the Materials Project"}, {"formula": "Pd", "share_of_atoms": 0.5}], "energy_above_that_mixture_meV_per_atom": 33}, "structure": {"cell": {"a": 2.73, "b": 8.89, "c": 4.687}, "sites": [["Pd", "2a", 0, 0, 0], ["Pd", "4d", 0, 0.2451, 0.3405], ["Cu", "2b", 0, 0.5, 0.0071]], "relaxed_in": "r²SCAN", "before_relaxation": {"source": "a calculated one from the Alexandria database", "space_group": "Imm2", "cell": {"a": 2.751, "b": 9.019, "c": 4.747}, "sites": [["Pd", "2a", 0, 0, 0], ["Pd", "4d", 0, 0.2457, 0.3374], ["Cu", "2b", 0, 0.5, 0.0061]]}}, "notes_on_the_results": {"notes": ["Another structure of this formula, one built by analogy with a form of Pd₃Au, in space group Pm-3m, lies 33 meV per atom below the crystal. That structure has a formation energy of −0.061 eV per atom and 14.1 Å³ per atom, and is listed with 4 atoms in its primitive cell. On its own mesh of k-points, that structure's gap is zero in r²SCAN.", "The magnetic order is undecided, since the lowest states are too close to rank with confidence. DFT often gives a metal weak moments that the real one lacks, so this one's may not be real."]}, "run_times": {"relaxation_and_ground_state": ["The learned potential PET-MAD, first guess at the structure, which DFT may not use (4 atoms): 18 s on 4 vCPUs (Intel Xeon).", "r²SCAN single point, 8 runs: from 10 s (4 atoms, 160 k-points, spin-polarised) to 1.8 min (8 atoms, 480 k-points, spin-polarised, light settings) on 4 vCPUs (Intel Xeon), summing to 7.0 min.", "r²SCAN single point (8 atoms, 512 k-points, spin-polarised, light settings): 11 s on 16 vCPUs (AMD EPYC).", "r²SCAN relaxation, 3 runs (4 atoms): from 16 s (648 k-points, spin-polarised, 5 steps) to 33 s (3,840 k-points, 6 steps) on 16 vCPUs, summing to 73 s.", "r²SCAN single point with band energies (4 atoms, 3,840 k-points, bands at 588 k-points, spin-polarised): 37 s on 16 vCPUs (Intel Xeon).", "Together these used 61 vCPU-minutes."]}}